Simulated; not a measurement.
{"formula": "IrSbS", "space_group": "P2_13", "property": "Seebeck coefficient against doping and temperature", "of": {"carriers": "holes"}, "method": {"name": "Boltzmann equation at a constant relaxation time, on HSE06's bands with spin–orbit coupling, as our own script fitted them to its levels and r²SCAN's", "program": "The DFT code and BoltzTraP2 26.3.1"}, "notes": ["BoltzTraP2 interpolated the bands from 243 k-points that symmetry leaves distinct, and misses further points near the edges by about 3 meV.", "Each mass is that of one parabolic band with as many holes and the same conductivity or Seebeck coefficient.", "While one sign of carrier conducts, the coefficient depends on how the relaxation time changes with energy, and not on its length. The second set of values has scattering in proportion to the density of states, which in doped crystals missed measurements by more, nearly always falling short, and sometimes had the wrong sign.", "The highest power factor is sought among the dopings of 10¹⁷ to 10²¹ per cm³ that give the coefficient the carriers' own sign, and leave the Fermi level within 0.5 eV of the gap.", "Doping only moves the Fermi level in the static crystal's bands, which is crude at 10²¹ per cm³. Phonon drag and polarons are left out, and whether the crystal can be so doped or so heated isn't calculated.", "The remaining notes are on the crystal's structure and ground state.", "The gap in r²SCAN is typically 20 to 30% too narrow, by our tests.", "With spin–orbit coupling a gap in r²SCAN is usually too narrow, so it needn't be nearer the real one than the gap without."], "caution": "Some of these results are doubtful; see the notes after them.", "values": {"net_doping_per_cm3": [1e+18, 1e+19, 1e+20, 1e+21], "seebeck_coefficient_microvolt_per_K": {"300 K": [541, 345, 164, 47], "600 K": [638, 440, 248, 92], "900 K": [696, 498, 303, 129]}, "seebeck_coefficient_with_scattering_by_density_of_states_microvolt_per_K": {"300 K": [482, 287, 113, -7], "600 K": [572, 374, 183, 21], "900 K": [626, 428, 232, 54]}, "conductivity_over_relaxation_time_1e18_per_ohm_m_s": {"300 K": [0.062, 0.62, 5.9, 43], "600 K": [0.053, 0.52, 5.1, 37], "900 K": [0.041, 0.41, 4.0, 31]}, "fermi_level_below_the_valence_band_top_eV": {"300 K": [-0.1, -0.04, 0.04, 0.2], "600 K": [-0.26, -0.14, -0.01, 0.17], "900 K": [-0.45, -0.27, -0.08, 0.14]}, "conductivity_mass_in_electron_masses": {"300 K": [0.45, 0.46, 0.47, 0.66], "600 K": [0.54, 0.54, 0.56, 0.76], "900 K": [0.68, 0.68, 0.7, 0.91]}, "seebeck_mass_in_electron_masses": {"300 K": [1.4, 1.5, 1.5, 1.6], "600 K": [1.5, 1.5, 1.6, 1.6], "900 K": [1.6, 1.6, 1.6, 1.6]}, "highest_power_factor_over_relaxation_time_1e10_W_per_m_K2_s": {"300 K": 16, "600 K": 39, "900 K": 55}, "doping_at_that_power_factor_per_cm3": {"300 K": 2e+20, "600 K": 3e+20, "900 K": 5e+20}, "seebeck_coefficient_at_that_power_factor_microvolt_per_K": {"300 K": 131, "600 K": 156, "900 K": 171}, "gap_of_these_bands_eV": 2.07}, "structure": {"cell": {"a": 6.073}, "sites": [["Ir", "4a", 0.0119, 0.0119, 0.0119], ["Sb", "4a", 0.3779, 0.3779, 0.3779], ["S", "4a", 0.6164, 0.6164, 0.6164]], "relaxed_in": "r²SCAN", "starting_structure": "a calculated one from the Materials Project"}, "ground_state": {"method": "r²SCAN", "program": "dft", "energy_above_hull_meV_per_atom": 0, "magnetic_order": "none"}, "notes_on_the_results": {"notes": ["The bands are r²SCAN's, corrected by a fit to HSE06's own levels at 34 k-points. Near the edges the fit misses a point that is left out of it by about 6 meV, on average.", "The bands have a gap of 2.07 eV, against a gap of 1.59 eV in r²SCAN with spin–orbit coupling.", "Within 0.3 eV of their top, the valence bands have maxima at a point near k = (0.38, 0, 0.35) (12 valleys, with one spin) and at a point near k = (0.38, 0, 0.35) (12 valleys, with one spin, 0.26 eV lower). Here k is in the reciprocal axes of the conventional cell. Valleys with a barrier of under 15 meV between them count as one. Where the coupling parts the spins, a valley that is named for a point may lie beside it."], "on_the_method": {"known_error": "In our only tests with gaps over 1 eV in r²SCAN, on three oxides and TiCoSb, whose gaps reach 2.2 eV, it fell short of all 14 measured coefficients, typically by a third."}}, "run_times": {"this_property": ["r²SCAN+SOC single point with band energies, 7 runs (12 atoms, 54 k-points): from 13 s (bands at 8 k-points) to 44 s (bands at 65 k-points) on 16 vCPUs (AMD EPYC), summing to 3.5 min.", "r²SCAN+SOC single point with band energies, 2 runs (12 atoms, 54 k-points, bands at 4 k-points): 28 to 33 s each on 4 vCPUs (AMD EPYC).", "Gaussian-process model of a hybrid's correction to the bands, 3 runs: 2 to 3 s each on 4 vCPUs (AMD EPYC), summing to 8 s.", "HSE06+SOC single point with band energies, 3 runs (12 atoms, 3×3×3 k-mesh, light settings): from 4.4 min (bands at 9 k-points) to 5.8 min (bands at 12 k-points) on 16 vCPUs (AMD EPYC), summing to 16 min.", "BoltzTraP2, band interpolation and Boltzmann transport (12 atoms, 20 bands, 243 irreducible k-points): 18 s on 4 vCPUs (AMD EPYC).", "BoltzTraP2, band interpolation and search for valleys (12 atoms, 20 bands, 243 irreducible k-points): 11 s on 4 vCPUs (AMD EPYC).", "Together these used 5.2 vCPU-hours."]}}